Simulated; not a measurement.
{"material": "amorphous Ta₀.₆La₀.₄O₂.₁ on GaN", "family": "amorphous insulators on GaN and silicon carbide", "design": {"channel": "GaN", "host": "Ta", "guest": "La", "share": 0.4, "nitrogen": 0}, "what": "one periodic stack of amorphous Ta₀.₆La₀.₄O₂.₁ and GaN(0001), with two interfaces", "formula": "Ga120La13Ta19H18N120O76", "method": "Quenched from the melt with the learned potential PET-MAD, and partly relaxed in r²SCAN with the channel's inner planes held. The barriers use this stack's line-up, HSE06 edges for the channel, and dielectric-dependent PBE0 edges for the vibrating glass. The channel is two mirrored halves, whose backs are capped with hydrogen and face each other across a gap.", "check_against_measurements": {"summary": "Barriers for holes were compared with 18 photoemission values from three groups, mostly of simple oxides on GaN. A change of insulator within one group's values was 0.63 eV off, against 1.03 eV for predicting no change, but among the metal oxides alone it was hardly better than predicting no change. Barriers for electrons failed the same check (1.6 eV off, no better than no change), and oxynitrides, the interface's own dipole and the other properties are unchecked.", "properties": {"barrier for holes": {"bar": "missed, with an error in a change of 0.63 eV, where 0.5 was allowed and predicting no change gives 1.03", "least_change_taken_as_resolved": "0.65 eV"}}, "failed": {"barrier for electrons": "an error in a change of 1.63 eV, against a bar of 0.50 and 1.60 for predicting no change"}}, "known_limit": "Against 12 measured cases on GaN and SiC, ten of this method's conduction edges were within about 0.8 eV, as often high as low. MgO's was about 3 eV too low, and that of an oxide of Al and Ti 1.5 eV too high. So a change in the barrier for electrons between insulators was no better than predicting none.", "caveats": ["By our own rule, a cell is partly crystallised if its cations' strongest Bragg peak is over half a perfect crystal's. Glassy ones have 0.15 to 0.4 of it, and some lie between.", "The hybrid's gaps of these glasses can miss those of real films by about 2 eV either way. Silica's is 9.9 eV against a measured 8.9 (Afanas'ev and Stesmans, 2000), and MgO's barriers on GaN are 2.3 eV for holes and 0.1 for electrons, against a measured 1.2 and 2.8 (Supardan and colleagues, 2019)."], "against_photoemission": "This very pair wasn't compared. In the check's Ta₂O₅ on GaN, the insulator's conduction edge over the channel's valence edge is 0.78 eV above one group's measured value, and the barrier for holes is 0.44 eV above one group's measured value. This design may miss by another amount.", "quench_ps": 14.1, "partly_crystallised": false, "strongest_bragg_peak_of_the_cations": 0.29, "barriers_ev": {"electrons": 2.273, "holes": 0.438}, "r2scan_gap_at_one_k_point_ev": 2.306, "largest_force_left_ev_angstrom": 0.092, "structure_from_learned_potential": {"lattice_angstrom": [[9.567, 5.524, 0.0], [-9.567, 5.524, 0.0], [0.0, 0.0, 45.205]], "sites_fractional": [["Ga", 0.0018, 0.5036, 0.6201], ["Ga", 0.1649, 0.835, 0.6211], ["Ga", 0.99, 0.9957, 0.6207], ["Ga", 0.166, 0.3345, 0.6123], ["Ga", 0.3305, 0.6733, 0.6186], ["Ga", 0.33, 0.1644, 0.6184], ["Ga", 0.4975, 0.4965, 0.6177], ["Ga", 0.6631, 0.8309, 0.6208], ["Ga", 0.4971, 0.0029, 0.6229], ["Ga", 0.6639, 0.3375, 0.6237], ["Ga", 0.833, 0.6644, 0.6238], ["Ga", 0.8309, 0.1686, 0.6194], ["N", 0.1638, 0.6696, 0.605], ["N", 0.3311, 0.9983, 0.6063], ["N", 0.1598, 0.1634, 0.6063], ["N", 0.3314, 0.5042, 0.6053], ["N", 0.5007, 0.8384, 0.6067], ["N", 0.4983, 0.3306, 0.6052], ["N", 0.667, 0.6656, 0.6073], ["N", 0.8271, 0.9999, 0.6058], ["N", 0.6642, 0.171, 0.6082], ["N", 0.8321, 0.4987, 0.6077], ["N", 0.9963, 0.8323, 0.6074], ["N", 0.9984, 0.3347, 0.606], ["Ga", 0.1661, 0.6674, 0.5626], ["Ga", 0.3333, 0.9986, 0.5632], ["Ga", 0.1656, 0.1641, 0.5621], ["Ga", 0.3349, 0.5024, 0.5617], ["Ga", 0.5011, 0.8353, 0.5634], ["Ga", 0.5009, 0.3327, 0.5627], ["Ga", 0.6684, 0.6675, 0.5636], ["Ga", 0.8324, 0.9997, 0.563], ["Ga", 0.6652, 0.1674, 0.5641], ["Ga", 0.8323, 0.4997, 0.5641], ["Ga", 0.9993, 0.8322, 0.5639], ["Ga", 0.9978, 0.3337, 0.562], ["N", 0.0, 0.5, 0.5491], ["N", 0.1667, 0.8333, 0.5491], ["N", 0.0, 0.0, 0.5491], ["N", 0.1667, 0.3333, 0.5491], ["N", 0.3333, 0.6667, 0.5491], ["N", 0.3333, 0.1667, 0.5491], ["N", 0.5, 0.5, 0.5491], ["N", 0.6667, 0.8333, 0.5491], ["N", 0.5, 0.0, 0.5491], ["N", 0.6667, 0.3333, 0.5491], ["N", 0.8333, 0.6667, 0.5491], ["N", 0.8333, 0.1667, 0.5491], ["Ga", 0.0, 0.5, 0.5058], ["Ga", 0.1667, 0.8333, 0.5058], ["Ga", 0.0, 0.0, 0.5058], ["Ga", 0.1667, 0.3333, 0.5058], ["Ga", 0.3333, 0.6667, 0.5058], ["Ga", 0.3333, 0.1667, 0.5058], ["Ga", 0.5, 0.5, 0.5058], ["Ga", 0.6667, 0.8333, 0.5058], ["Ga", 0.5, 0.0, 0.5058], ["Ga", 0.6667, 0.3333, 0.5058], ["Ga", 0.8333, 0.6667, 0.5058], ["Ga", 0.8333, 0.1667, 0.5058], ["N", 0.1667, 0.6667, 0.4916], ["N", 0.3333, 1.0, 0.4916], ["N", 0.1667, 0.1667, 0.4916], ["N", 0.3333, 0.5, 0.4916], ["N", 0.5, 0.8333, 0.4916], ["N", 0.5, 0.3333, 0.4916], ["N", 0.6667, 0.6667, 0.4916], ["N", 0.8333, 1.0, 0.4916], ["N", 0.6667, 0.1667, 0.4916], ["N", 0.8333, 0.5, 0.4916], ["N", 0.0, 0.8333, 0.4916], ["N", 1.0, 0.3333, 0.4916], ["Ga", 0.1667, 0.6667, 0.4483], ["Ga", 0.3333, 1.0, 0.4483], ["Ga", 0.1667, 0.1667, 0.4483], ["Ga", 0.3333, 0.5, 0.4483], ["Ga", 0.5, 0.8333, 0.4483], ["Ga", 0.5, 0.3333, 0.4483], ["Ga", 0.6667, 0.6667, 0.4483], ["Ga", 0.8333, 1.0, 0.4483], ["Ga", 0.6667, 0.1667, 0.4483], ["Ga", 0.8333, 0.5, 0.4483], ["Ga", 0.0, 0.8333, 0.4483], ["Ga", 1.0, 0.3333, 0.4483], ["N", 0.0, 0.5, 0.4342], ["N", 0.1667, 0.8333, 0.4342], ["N", 0.0, 0.0, 0.4342], ["N", 0.1667, 0.3333, 0.4342], ["N", 0.3333, 0.6667, 0.4342], ["N", 0.3333, 0.1667, 0.4342], ["N", 0.5, 0.5, 0.4342], ["N", 0.6667, 0.8333, 0.4342], ["N", 0.5, 0.0, 0.4342], ["N", 0.6667, 0.3333, 0.4342], ["N", 0.8333, 0.6667, 0.4342], ["N", 0.8333, 0.1667, 0.4342], ["Ga", 0.0, 0.5, 0.3909], ["Ga", 0.1667, 0.8333, 0.3909], ["Ga", 0.0, 0.0, 0.3909], ["Ga", 0.1667, 0.3333, 0.3909], ["Ga", 0.3333, 0.6667, 0.3909], ["Ga", 0.3333, 0.1667, 0.3909], ["Ga", 0.5, 0.5, 0.3909], ["Ga", 0.6667, 0.8333, 0.3909], ["Ga", 0.5, 0.0, 0.3909], ["Ga", 0.6667, 0.3333, 0.3909], ["Ga", 0.8333, 0.6667, 0.3909], ["Ga", 0.8333, 0.1667, 0.3909], ["N", 0.1667, 0.6667, 0.3767], ["N", 0.3333, 1.0, 0.3767], ["N", 0.1667, 0.1667, 0.3767], ["N", 0.3333, 0.5, 0.3767], ["N", 0.5, 0.8333, 0.3767], ["N", 0.5, 0.3333, 0.3767], ["N", 0.6667, 0.6667, 0.3767], ["N", 0.8333, 1.0, 0.3767], ["N", 0.6667, 0.1667, 0.3767], ["N", 0.8333, 0.5, 0.3767], ["N", 0.0, 0.8333, 0.3767], ["N", 1.0, 0.3333, 0.3767], ["H", 0.3333, 1.0, 0.3541], ["H", 0.1667, 0.1667, 0.3541], ["H", 0.3333, 0.5, 0.3541], ["H", 0.5, 0.8333, 0.3541], ["H", 0.6667, 0.6667, 0.3541], ["H", 0.6667, 0.1667, 0.3541], ["H", 0.8333, 0.5, 0.3541], ["H", 0.0, 0.8333, 0.3541], ["H", 1.0, 0.3333, 0.3541], ["Ga", 0.0066, 0.4942, 0.9993], ["Ga", 0.1711, 0.8308, 0.0023], ["Ga", 0.0042, 0.9952, 0.0021], ["Ga", 0.1691, 0.3255, 0.0005], ["Ga", 0.337, 0.6658, 0.0009], ["Ga", 0.3413, 0.1611, 0.9994], ["Ga", 0.504, 0.496, 0.9991], ["Ga", 0.6709, 0.8336, 0.0013], ["Ga", 0.5028, 0.9949, 0.0019], ["Ga", 0.6706, 0.3284, 0.0013], ["Ga", 0.8312, 0.6582, 0.0009], ["Ga", 0.837, 0.1644, 0.0007], ["N", 0.1685, 0.6616, 0.0145], ["N", 0.3372, 0.9961, 0.0156], ["N", 0.1731, 0.1606, 0.014], ["N", 0.3366, 0.4965, 0.0128], ["N", 0.504, 0.8299, 0.0153], ["N", 0.5046, 0.3318, 0.0142], ["N", 0.6674, 0.6642, 0.0141], ["N", 0.8385, 0.9988, 0.015], ["N", 0.6704, 0.163, 0.0146], ["N", 0.8393, 0.4947, 0.0138], ["N", 0.9996, 0.8259, 0.0141], ["N", 0.0036, 0.3284, 0.0146], ["Ga", 0.1667, 0.6655, 0.0577], ["Ga", 0.334, 0.0002, 0.0581], ["Ga", 0.168, 0.166, 0.0575], ["Ga", 0.3341, 0.4996, 0.057], ["Ga", 0.5005, 0.833, 0.0581], ["Ga", 0.5003, 0.3332, 0.0574], ["Ga", 0.6664, 0.6662, 0.0575], ["Ga", 0.8339, 0.0002, 0.0579], ["Ga", 0.6674, 0.1663, 0.0578], ["Ga", 0.8346, 0.4991, 0.0574], ["Ga", 0.9998, 0.8322, 0.0578], ["Ga", 0.0004, 0.3328, 0.0576], ["N", 0.0, 0.5, 0.0716], ["N", 0.1667, 0.8333, 0.0716], ["N", 0.0, 0.0, 0.0716], ["N", 0.1667, 0.3333, 0.0716], ["N", 0.3333, 0.6667, 0.0716], ["N", 0.3333, 0.1667, 0.0716], ["N", 0.5, 0.5, 0.0716], ["N", 0.6667, 0.8333, 0.0716], ["N", 0.5, 0.0, 0.0716], ["N", 0.6667, 0.3333, 0.0716], ["N", 0.8333, 0.6667, 0.0716], ["N", 0.8333, 0.1667, 0.0716], ["Ga", 0.0, 0.5, 0.1149], ["Ga", 0.1667, 0.8333, 0.1149], ["Ga", 0.0, 0.0, 0.1149], ["Ga", 0.1667, 0.3333, 0.1149], ["Ga", 0.3333, 0.6667, 0.1149], ["Ga", 0.3333, 0.1667, 0.1149], ["Ga", 0.5, 0.5, 0.1149], ["Ga", 0.6667, 0.8333, 0.1149], ["Ga", 0.5, 0.0, 0.1149], ["Ga", 0.6667, 0.3333, 0.1149], ["Ga", 0.8333, 0.6667, 0.1149], ["Ga", 0.8333, 0.1667, 0.1149], ["N", 0.1667, 0.6667, 0.1291], ["N", 0.3333, 1.0, 0.1291], ["N", 0.1667, 0.1667, 0.1291], ["N", 0.3333, 0.5, 0.1291], ["N", 0.5, 0.8333, 0.1291], ["N", 0.5, 0.3333, 0.1291], ["N", 0.6667, 0.6667, 0.1291], ["N", 0.8333, 1.0, 0.1291], ["N", 0.6667, 0.1667, 0.1291], ["N", 0.8333, 0.5, 0.1291], ["N", 0.0, 0.8333, 0.1291], ["N", 1.0, 0.3333, 0.1291], ["Ga", 0.1667, 0.6667, 0.1724], ["Ga", 0.3333, 1.0, 0.1724], ["Ga", 0.1667, 0.1667, 0.1724], ["Ga", 0.3333, 0.5, 0.1724], ["Ga", 0.5, 0.8333, 0.1724], ["Ga", 0.5, 0.3333, 0.1724], ["Ga", 0.6667, 0.6667, 0.1724], ["Ga", 0.8333, 1.0, 0.1724], ["Ga", 0.6667, 0.1667, 0.1724], ["Ga", 0.8333, 0.5, 0.1724], ["Ga", 0.0, 0.8333, 0.1724], ["Ga", 1.0, 0.3333, 0.1724], ["N", 0.0, 0.5, 0.1865], ["N", 0.1667, 0.8333, 0.1865], ["N", 0.0, 0.0, 0.1865], ["N", 0.1667, 0.3333, 0.1865], ["N", 0.3333, 0.6667, 0.1865], ["N", 0.3333, 0.1667, 0.1865], ["N", 0.5, 0.5, 0.1865], ["N", 0.6667, 0.8333, 0.1865], ["N", 0.5, 0.0, 0.1865], ["N", 0.6667, 0.3333, 0.1865], ["N", 0.8333, 0.6667, 0.1865], ["N", 0.8333, 0.1667, 0.1865], ["Ga", 0.0, 0.5, 0.2298], ["Ga", 0.1667, 0.8333, 0.2298], ["Ga", 0.0, 0.0, 0.2298], ["Ga", 0.1667, 0.3333, 0.2298], ["Ga", 0.3333, 0.6667, 0.2298], ["Ga", 0.3333, 0.1667, 0.2298], ["Ga", 0.5, 0.5, 0.2298], ["Ga", 0.6667, 0.8333, 0.2298], ["Ga", 0.5, 0.0, 0.2298], ["Ga", 0.6667, 0.3333, 0.2298], ["Ga", 0.8333, 0.6667, 0.2298], ["Ga", 0.8333, 0.1667, 0.2298], ["N", 0.1667, 0.6667, 0.244], ["N", 0.3333, 1.0, 0.244], ["N", 0.1667, 0.1667, 0.244], ["N", 0.3333, 0.5, 0.244], ["N", 0.5, 0.8333, 0.244], ["N", 0.5, 0.3333, 0.244], ["N", 0.6667, 0.6667, 0.244], ["N", 0.8333, 1.0, 0.244], ["N", 0.6667, 0.1667, 0.244], ["N", 0.8333, 0.5, 0.244], ["N", 0.0, 0.8333, 0.244], ["N", 1.0, 0.3333, 0.244], ["H", 0.3333, 1.0, 0.2665], ["H", 0.1667, 0.1667, 0.2665], ["H", 0.3333, 0.5, 0.2665], ["H", 0.5, 0.8333, 0.2665], ["H", 0.6667, 0.6667, 0.2665], ["H", 0.6667, 0.1667, 0.2665], ["H", 0.8333, 0.5, 0.2665], ["H", 0.0, 0.8333, 0.2665], ["H", 1.0, 0.3333, 0.2665], ["O", 0.5713, 0.0696, 0.8229], ["O", 0.7874, 0.8864, 0.9068], ["Ta", 0.7993, 0.5287, 0.6988], ["O", 0.018, 0.0337, 0.8616], ["Ta", 0.4571, 0.0216, 0.7877], ["O", 0.8203, 0.0767, 0.8662], ["O", 0.1829, 0.8333, 0.9618], ["O", 0.8402, 0.6467, 0.6643], ["O", 0.5247, 0.0381, 0.7495], ["O", 0.6403, 0.5742, 0.902], ["O", 0.0127, 0.1677, 0.9152], ["Ta", 0.8173, 0.8861, 0.8605], ["O", 0.7201, 0.6759, 0.8457], ["O", 0.5092, 0.9966, 0.9611], ["Ta", 0.5916, 0.7252, 0.8169], ["O", 0.603, 0.4914, 0.7069], ["O", 0.1618, 0.8241, 0.662], ["O", 0.8353, 0.384, 0.704], ["O", 0.9474, 0.9755, 0.6604], ["Ta", 0.8903, 0.5084, 0.7747], ["O", 0.9528, 0.6755, 0.7926], ["O", 0.4518, 0.1712, 0.7104], ["La", 0.3012, 0.6654, 0.763], ["O", 0.2947, 0.8565, 0.7871], ["O", 0.0422, 0.5166, 0.6599], ["O", 0.2172, 0.5634, 0.7097], ["La", 0.3001, 0.2277, 0.7524], ["O", 0.3333, 0.1024, 0.8604], ["O", 0.6374, 0.3909, 0.8542], ["La", 0.5252, 0.6779, 0.9241], ["O", 0.7992, 0.3612, 0.8003], ["La", 0.7715, 0.2682, 0.845], ["Ta", 0.5343, 0.1425, 0.9338], ["La", 0.4823, 0.9545, 0.8678], ["O", 0.1822, 0.5348, 0.8081], ["O", 0.1496, 0.6875, 0.9132], ["Ta", 0.1069, 0.3428, 0.7925], ["O", 0.3725, 0.991, 0.9148], ["Ta", 0.664, 0.4691, 0.9342], ["O", 0.6612, 0.8279, 0.6622], ["Ta", 0.8569, 0.0079, 0.94], ["O", 0.8118, 0.9098, 0.8198], ["Ta", 0.6307, 0.5886, 0.7487], ["O", 0.2629, 0.4893, 0.918], ["O", 0.1068, 0.937, 0.8212], ["La", 0.9603, 0.8849, 0.7823], ["O", 0.8423, 0.1531, 0.9592], ["O", 0.8502, 0.1717, 0.6605], ["O", 0.9171, 0.529, 0.8537], ["Ta", 0.0874, 0.3808, 0.9319], ["La", 0.2627, 0.1975, 0.9197], ["La", 0.4562, 0.6236, 0.6892], ["O", 0.5073, 0.6542, 0.7386], ["O", 0.4912, 0.0233, 0.6633], ["Ta", 0.485, 0.0134, 0.7049], ["O", 0.8042, 0.6205, 0.9606], ["O", 0.1344, 0.9761, 0.904], ["O", 0.4259, 0.7914, 0.9048], ["Ta", 0.7765, 0.5648, 0.8682], ["O", 0.3571, 0.7008, 0.9606], ["O", 0.035, 0.4746, 0.9591], ["Ta", 0.8013, 0.0084, 0.6811], ["O", 0.0396, 0.5035, 0.7575], ["O", 0.2221, 0.2918, 0.8711], ["O", 0.6995, 0.7021, 0.7838], ["O", 0.6464, 0.9924, 0.7045], ["O", 0.5257, 0.4977, 0.9575], ["Ta", 0.1561, 0.9428, 0.86], ["O", 0.0108, 0.6585, 0.7076], ["O", 0.9518, 0.2294, 0.7702], ["O", 0.9229, 0.0655, 0.7124], ["O", 0.6681, 0.3158, 0.9595], ["La", 0.1439, 0.5731, 0.8575], ["O", 0.1189, 0.9984, 0.7442], ["O", 0.6922, 0.8592, 0.9603], ["O", 0.7621, 0.4949, 0.7461], ["La", 0.4026, 0.3119, 0.8308], ["O", 0.3282, 0.6913, 0.6588], ["La", 0.9901, 0.7673, 0.9263], ["O", 0.3205, 0.1678, 0.6585], ["O", 0.8122, 0.7232, 0.7247], ["O", 0.6404, 0.14, 0.9025], ["O", 0.0108, 0.3082, 0.8359], ["O", 0.3264, 0.8397, 0.7106], ["Ta", 0.306, 0.8066, 0.9345], ["O", 0.5018, 0.8006, 0.7963], ["O", 0.0069, 0.3656, 0.8917], ["O", 0.3692, 0.1555, 0.9598], ["Ta", 0.1646, 0.6687, 0.6836], ["O", 0.2204, 0.4082, 0.7583], ["O", 0.1568, 0.2965, 0.9602], ["Ta", 0.0254, 0.2108, 0.8697], ["O", 0.6431, 0.3654, 0.6641], ["O", 0.4042, 0.1556, 0.7915], ["La", 0.0062, 0.3303, 0.7211], ["O", 0.1927, 0.2387, 0.8028], ["O", 0.2279, 0.817, 0.8595], ["La", 0.0265, 0.8877, 0.7003], ["O", 0.5187, 0.2993, 0.915], ["O", 0.4506, 0.5463, 0.8245], ["O", 0.825, 0.5189, 0.9088], ["O", 0.4555, 0.4634, 0.6568], ["O", 0.984, 0.9728, 0.96], ["O", 0.6048, 0.8153, 0.8568], ["Ta", 0.452, 0.3104, 0.6825], ["O", 0.3305, 0.341, 0.7064], ["O", 0.5095, 0.4288, 0.7693], ["O", 0.9298, 0.7784, 0.8746]]}, "structure_after_r2scan": {"lattice_angstrom": [[9.567, 5.524, 0.0], [-9.567, 5.524, 0.0], [0.0, 0.0, 45.205]], "sites_fractional": [["Ga", 0.0011, 0.504, 0.6203], ["Ga", 0.1632, 0.8355, 0.6212], ["Ga", 0.9886, 0.9963, 0.6214], ["Ga", 0.166, 0.3351, 0.6133], ["Ga", 0.3292, 0.6745, 0.6187], ["Ga", 0.3298, 0.1654, 0.6189], ["Ga", 0.4964, 0.4979, 0.6181], ["Ga", 0.6632, 0.8316, 0.6204], ["Ga", 0.496, 0.0038, 0.6233], ["Ga", 0.6625, 0.3381, 0.6237], ["Ga", 0.8316, 0.6647, 0.6239], ["Ga", 0.8282, 0.168, 0.6191], ["N", 0.1625, 0.6704, 0.6049], ["N", 0.3302, 0.9993, 0.6064], ["N", 0.159, 0.1637, 0.6064], ["N", 0.3301, 0.5052, 0.6052], ["N", 0.5002, 0.8395, 0.6067], ["N", 0.4975, 0.332, 0.6053], ["N", 0.6662, 0.6658, 0.6069], ["N", 0.8271, 0.0006, 0.6056], ["N", 0.6624, 0.1715, 0.6078], ["N", 0.8314, 0.499, 0.6076], ["N", 0.9946, 0.8333, 0.6074], ["N", 0.9976, 0.3345, 0.6062], ["Ga", 0.166, 0.6676, 0.5628], ["Ga", 0.3332, 0.9988, 0.5636], ["Ga", 0.1654, 0.1642, 0.5626], ["Ga", 0.3345, 0.5023, 0.562], ["Ga", 0.501, 0.8356, 0.5637], ["Ga", 0.5008, 0.3329, 0.563], ["Ga", 0.6682, 0.6674, 0.5637], ["Ga", 0.8325, 0.9997, 0.5631], ["Ga", 0.6646, 0.1675, 0.5642], ["Ga", 0.8322, 0.4999, 0.5643], ["Ga", 0.999, 0.8325, 0.5642], ["Ga", 0.998, 0.3337, 0.5624], ["N", 0.0, 0.5, 0.5491], ["N", 0.1667, 0.8333, 0.5491], ["N", 0.0, 0.0, 0.5491], ["N", 0.1667, 0.3333, 0.5491], ["N", 0.3333, 0.6667, 0.5491], ["N", 0.3333, 0.1667, 0.5491], ["N", 0.5, 0.5, 0.5491], ["N", 0.6667, 0.8333, 0.5491], ["N", 0.5, 0.0, 0.5491], ["N", 0.6667, 0.3333, 0.5491], ["N", 0.8333, 0.6667, 0.5491], ["N", 0.8333, 0.1667, 0.5491], ["Ga", 0.0, 0.5, 0.5058], ["Ga", 0.1667, 0.8333, 0.5058], ["Ga", 0.0, 0.0, 0.5058], ["Ga", 0.1667, 0.3333, 0.5058], ["Ga", 0.3333, 0.6667, 0.5058], ["Ga", 0.3333, 0.1667, 0.5058], ["Ga", 0.5, 0.5, 0.5058], ["Ga", 0.6667, 0.8333, 0.5058], ["Ga", 0.5, 0.0, 0.5058], ["Ga", 0.6667, 0.3333, 0.5058], ["Ga", 0.8333, 0.6667, 0.5058], ["Ga", 0.8333, 0.1667, 0.5058], ["N", 0.1667, 0.6667, 0.4916], ["N", 0.3333, 1.0, 0.4916], ["N", 0.1667, 0.1667, 0.4916], ["N", 0.3333, 0.5, 0.4916], ["N", 0.5, 0.8333, 0.4916], ["N", 0.5, 0.3333, 0.4916], ["N", 0.6667, 0.6667, 0.4916], ["N", 0.8333, 1.0, 0.4916], ["N", 0.6667, 0.1667, 0.4916], ["N", 0.8333, 0.5, 0.4916], ["N", 0.0, 0.8333, 0.4916], ["N", 1.0, 0.3333, 0.4916], ["Ga", 0.1667, 0.6667, 0.4483], ["Ga", 0.3333, 1.0, 0.4483], ["Ga", 0.1667, 0.1667, 0.4483], ["Ga", 0.3333, 0.5, 0.4483], ["Ga", 0.5, 0.8333, 0.4483], ["Ga", 0.5, 0.3333, 0.4483], ["Ga", 0.6667, 0.6667, 0.4483], ["Ga", 0.8333, 1.0, 0.4483], ["Ga", 0.6667, 0.1667, 0.4483], ["Ga", 0.8333, 0.5, 0.4483], ["Ga", 0.0, 0.8333, 0.4483], ["Ga", 1.0, 0.3333, 0.4483], ["N", 0.0, 0.5, 0.4342], ["N", 0.1667, 0.8333, 0.4342], ["N", 0.0, 0.0, 0.4342], ["N", 0.1667, 0.3333, 0.4342], ["N", 0.3333, 0.6667, 0.4342], ["N", 0.3333, 0.1667, 0.4342], ["N", 0.5, 0.5, 0.4342], ["N", 0.6667, 0.8333, 0.4342], ["N", 0.5, 0.0, 0.4342], ["N", 0.6667, 0.3333, 0.4342], ["N", 0.8333, 0.6667, 0.4342], ["N", 0.8333, 0.1667, 0.4342], ["Ga", 0.0, 0.5, 0.3909], ["Ga", 0.1667, 0.8333, 0.3909], ["Ga", 0.0, 0.0, 0.3909], ["Ga", 0.1667, 0.3333, 0.3909], ["Ga", 0.3333, 0.6667, 0.3909], ["Ga", 0.3333, 0.1667, 0.3909], ["Ga", 0.5, 0.5, 0.3909], ["Ga", 0.6667, 0.8333, 0.3909], ["Ga", 0.5, 0.0, 0.3909], ["Ga", 0.6667, 0.3333, 0.3909], ["Ga", 0.8333, 0.6667, 0.3909], ["Ga", 0.8333, 0.1667, 0.3909], ["N", 0.1667, 0.6667, 0.3767], ["N", 0.3333, 1.0, 0.3767], ["N", 0.1667, 0.1667, 0.3767], ["N", 0.3333, 0.5, 0.3767], ["N", 0.5, 0.8333, 0.3767], ["N", 0.5, 0.3333, 0.3767], ["N", 0.6667, 0.6667, 0.3767], ["N", 0.8333, 1.0, 0.3767], ["N", 0.6667, 0.1667, 0.3767], ["N", 0.8333, 0.5, 0.3767], ["N", 0.0, 0.8333, 0.3767], ["N", 1.0, 0.3333, 0.3767], ["H", 0.3333, 1.0, 0.3541], ["H", 0.1667, 0.1667, 0.3541], ["H", 0.3333, 0.5, 0.3541], ["H", 0.5, 0.8333, 0.3541], ["H", 0.6667, 0.6667, 0.3541], ["H", 0.6667, 0.1667, 0.3541], ["H", 0.8333, 0.5, 0.3541], ["H", 0.0, 0.8333, 0.3541], ["H", 1.0, 0.3333, 0.3541], ["Ga", 0.0059, 0.4977, 0.9993], ["Ga", 0.17, 0.8341, 0.002], ["Ga", 0.0031, 0.9984, 0.0014], ["Ga", 0.1684, 0.329, 0.0], ["Ga", 0.3363, 0.6702, 0.0005], ["Ga", 0.3406, 0.1648, 0.9991], ["Ga", 0.5037, 0.5, 0.9988], ["Ga", 0.6708, 0.8369, 0.001], ["Ga", 0.5023, 0.9982, 0.0014], ["Ga", 0.6702, 0.3323, 0.0009], ["Ga", 0.8311, 0.6616, 0.0008], ["Ga", 0.8361, 0.1679, 0.0007], ["N", 0.1681, 0.6653, 0.0146], ["N", 0.3369, 0.9993, 0.0154], ["N", 0.1721, 0.1637, 0.0138], ["N", 0.3361, 0.5003, 0.0127], ["N", 0.5041, 0.8336, 0.0152], ["N", 0.5045, 0.3355, 0.0141], ["N", 0.6675, 0.6676, 0.0142], ["N", 0.8383, 0.0021, 0.015], ["N", 0.6696, 0.1664, 0.0146], ["N", 0.8387, 0.4979, 0.0139], ["N", 0.999, 0.8296, 0.0142], ["N", 0.0034, 0.3316, 0.0146], ["Ga", 0.1666, 0.6661, 0.0575], ["Ga", 0.334, 0.0006, 0.0578], ["Ga", 0.1679, 0.1665, 0.0571], ["Ga", 0.334, 0.5001, 0.0567], ["Ga", 0.5005, 0.8335, 0.0578], ["Ga", 0.5003, 0.3337, 0.0571], ["Ga", 0.6663, 0.6666, 0.0573], ["Ga", 0.8339, 0.0005, 0.0578], ["Ga", 0.6671, 0.1667, 0.0576], ["Ga", 0.8344, 0.4995, 0.0572], ["Ga", 0.9996, 0.8327, 0.0575], ["Ga", 0.0005, 0.3333, 0.0574], ["N", 0.0, 0.5, 0.0716], ["N", 0.1667, 0.8333, 0.0716], ["N", 0.0, 0.0, 0.0716], ["N", 0.1667, 0.3333, 0.0716], ["N", 0.3333, 0.6667, 0.0716], ["N", 0.3333, 0.1667, 0.0716], ["N", 0.5, 0.5, 0.0716], ["N", 0.6667, 0.8333, 0.0716], ["N", 0.5, 0.0, 0.0716], ["N", 0.6667, 0.3333, 0.0716], ["N", 0.8333, 0.6667, 0.0716], ["N", 0.8333, 0.1667, 0.0716], ["Ga", 0.0, 0.5, 0.1149], ["Ga", 0.1667, 0.8333, 0.1149], ["Ga", 0.0, 0.0, 0.1149], ["Ga", 0.1667, 0.3333, 0.1149], ["Ga", 0.3333, 0.6667, 0.1149], ["Ga", 0.3333, 0.1667, 0.1149], ["Ga", 0.5, 0.5, 0.1149], ["Ga", 0.6667, 0.8333, 0.1149], ["Ga", 0.5, 0.0, 0.1149], ["Ga", 0.6667, 0.3333, 0.1149], ["Ga", 0.8333, 0.6667, 0.1149], ["Ga", 0.8333, 0.1667, 0.1149], ["N", 0.1667, 0.6667, 0.1291], ["N", 0.3333, 1.0, 0.1291], ["N", 0.1667, 0.1667, 0.1291], ["N", 0.3333, 0.5, 0.1291], ["N", 0.5, 0.8333, 0.1291], ["N", 0.5, 0.3333, 0.1291], ["N", 0.6667, 0.6667, 0.1291], ["N", 0.8333, 1.0, 0.1291], ["N", 0.6667, 0.1667, 0.1291], ["N", 0.8333, 0.5, 0.1291], ["N", 0.0, 0.8333, 0.1291], ["N", 1.0, 0.3333, 0.1291], ["Ga", 0.1667, 0.6667, 0.1724], ["Ga", 0.3333, 1.0, 0.1724], ["Ga", 0.1667, 0.1667, 0.1724], ["Ga", 0.3333, 0.5, 0.1724], ["Ga", 0.5, 0.8333, 0.1724], ["Ga", 0.5, 0.3333, 0.1724], ["Ga", 0.6667, 0.6667, 0.1724], ["Ga", 0.8333, 1.0, 0.1724], ["Ga", 0.6667, 0.1667, 0.1724], ["Ga", 0.8333, 0.5, 0.1724], ["Ga", 0.0, 0.8333, 0.1724], ["Ga", 1.0, 0.3333, 0.1724], ["N", 0.0, 0.5, 0.1865], ["N", 0.1667, 0.8333, 0.1865], ["N", 0.0, 0.0, 0.1865], ["N", 0.1667, 0.3333, 0.1865], ["N", 0.3333, 0.6667, 0.1865], ["N", 0.3333, 0.1667, 0.1865], ["N", 0.5, 0.5, 0.1865], ["N", 0.6667, 0.8333, 0.1865], ["N", 0.5, 0.0, 0.1865], ["N", 0.6667, 0.3333, 0.1865], ["N", 0.8333, 0.6667, 0.1865], ["N", 0.8333, 0.1667, 0.1865], ["Ga", 0.0, 0.5, 0.2298], ["Ga", 0.1667, 0.8333, 0.2298], ["Ga", 0.0, 0.0, 0.2298], ["Ga", 0.1667, 0.3333, 0.2298], ["Ga", 0.3333, 0.6667, 0.2298], ["Ga", 0.3333, 0.1667, 0.2298], ["Ga", 0.5, 0.5, 0.2298], ["Ga", 0.6667, 0.8333, 0.2298], ["Ga", 0.5, 0.0, 0.2298], ["Ga", 0.6667, 0.3333, 0.2298], ["Ga", 0.8333, 0.6667, 0.2298], ["Ga", 0.8333, 0.1667, 0.2298], ["N", 0.1667, 0.6667, 0.244], ["N", 0.3333, 1.0, 0.244], ["N", 0.1667, 0.1667, 0.244], ["N", 0.3333, 0.5, 0.244], ["N", 0.5, 0.8333, 0.244], ["N", 0.5, 0.3333, 0.244], ["N", 0.6667, 0.6667, 0.244], ["N", 0.8333, 1.0, 0.244], ["N", 0.6667, 0.1667, 0.244], ["N", 0.8333, 0.5, 0.244], ["N", 0.0, 0.8333, 0.244], ["N", 1.0, 0.3333, 0.244], ["H", 0.3333, 1.0, 0.2665], ["H", 0.1667, 0.1667, 0.2665], ["H", 0.3333, 0.5, 0.2665], ["H", 0.5, 0.8333, 0.2665], ["H", 0.6667, 0.6667, 0.2665], ["H", 0.6667, 0.1667, 0.2665], ["H", 0.8333, 0.5, 0.2665], ["H", 0.0, 0.8333, 0.2665], ["H", 1.0, 0.3333, 0.2665], ["O", 0.5691, 0.0839, 0.824], ["O", 0.7825, 0.8976, 0.9065], ["Ta", 0.7914, 0.5141, 0.6967], ["O", 0.0138, 0.0484, 0.8607], ["Ta", 0.4605, 0.0251, 0.7874], ["O", 0.8182, 0.0924, 0.8659], ["O", 0.1771, 0.8414, 0.9616], ["O", 0.8375, 0.6481, 0.6641], ["O", 0.5292, 0.0469, 0.7487], ["O", 0.6374, 0.5855, 0.9022], ["O", 0.0087, 0.1785, 0.9153], ["Ta", 0.8115, 0.9041, 0.8599], ["O", 0.7093, 0.6912, 0.846], ["O", 0.5058, 0.0036, 0.9608], ["Ta", 0.5846, 0.7432, 0.8169], ["O", 0.6043, 0.502, 0.7061], ["O", 0.1564, 0.8258, 0.6616], ["O", 0.8288, 0.373, 0.7033], ["O", 0.9465, 0.9817, 0.661], ["Ta", 0.8851, 0.52, 0.7736], ["O", 0.9418, 0.6877, 0.7905], ["O", 0.4531, 0.1806, 0.7102], ["La", 0.2967, 0.674, 0.7632], ["O", 0.291, 0.8685, 0.7848], ["O", 0.0406, 0.518, 0.6598], ["O", 0.2185, 0.5745, 0.71], ["La", 0.3043, 0.2366, 0.7537], ["O", 0.3249, 0.118, 0.8602], ["O", 0.6353, 0.4072, 0.8535], ["La", 0.52, 0.6872, 0.9242], ["O", 0.7897, 0.3728, 0.7991], ["La", 0.7691, 0.2838, 0.8446], ["Ta", 0.5318, 0.1526, 0.934], ["La", 0.4745, 0.9692, 0.8681], ["O", 0.1794, 0.5478, 0.808], ["O", 0.1462, 0.6997, 0.9128], ["Ta", 0.1086, 0.3543, 0.794], ["O", 0.3671, 0.0023, 0.915], ["Ta", 0.664, 0.48, 0.9342], ["O", 0.6628, 0.8273, 0.6613], ["Ta", 0.854, 0.0162, 0.9398], ["O", 0.8049, 0.9248, 0.8193], ["Ta", 0.6347, 0.6048, 0.749], ["O", 0.2629, 0.5, 0.9186], ["O", 0.1002, 0.9495, 0.8198], ["La", 0.9482, 0.8996, 0.7807], ["O", 0.8379, 0.1591, 0.9595], ["O", 0.8328, 0.165, 0.6599], ["O", 0.913, 0.5459, 0.8528], ["Ta", 0.0867, 0.3905, 0.9321], ["La", 0.2622, 0.206, 0.9183], ["La", 0.4593, 0.6372, 0.6892], ["O", 0.5034, 0.6591, 0.7385], ["O", 0.49, 0.0294, 0.6632], ["Ta", 0.4816, 0.0178, 0.7052], ["O", 0.8057, 0.6282, 0.9606], ["O", 0.127, 0.9871, 0.9033], ["O", 0.4196, 0.7999, 0.9044], ["Ta", 0.7726, 0.5828, 0.8678], ["O", 0.3536, 0.7108, 0.9606], ["O", 0.0324, 0.4823, 0.9594], ["Ta", 0.7952, 0.0094, 0.6817], ["O", 0.0357, 0.5154, 0.7572], ["O", 0.2205, 0.3068, 0.8711], ["O", 0.6891, 0.7143, 0.7846], ["O", 0.6289, 0.9723, 0.7036], ["O", 0.5254, 0.5079, 0.9575], ["Ta", 0.1477, 0.9564, 0.8585], ["O", 0.0003, 0.655, 0.7063], ["O", 0.9519, 0.2389, 0.7721], ["O", 0.9184, 0.0815, 0.7126], ["O", 0.6683, 0.3255, 0.9593], ["La", 0.1381, 0.5895, 0.8576], ["O", 0.1156, 0.0147, 0.7434], ["O", 0.6901, 0.8643, 0.9603], ["O", 0.7667, 0.5117, 0.7427], ["La", 0.4095, 0.3276, 0.8298], ["O", 0.3242, 0.6962, 0.6585], ["La", 0.9876, 0.7797, 0.9257], ["O", 0.3214, 0.1777, 0.6584], ["O", 0.8147, 0.7592, 0.7297], ["O", 0.6364, 0.1515, 0.9024], ["O", 0.01, 0.3228, 0.8361], ["O", 0.3163, 0.8499, 0.71], ["Ta", 0.3027, 0.8173, 0.9343], ["O", 0.5029, 0.8285, 0.7956], ["O", 0.0066, 0.3801, 0.8922], ["O", 0.3688, 0.1651, 0.9596], ["Ta", 0.1599, 0.6721, 0.6838], ["O", 0.2165, 0.4168, 0.7586], ["O", 0.1553, 0.3024, 0.9599], ["Ta", 0.0248, 0.2262, 0.8702], ["O", 0.6428, 0.3703, 0.6638], ["O", 0.41, 0.1623, 0.7909], ["La", 0.0113, 0.3333, 0.7236], ["O", 0.1967, 0.2517, 0.8032], ["O", 0.2227, 0.8322, 0.8584], ["La", 0.021, 0.8891, 0.7013], ["O", 0.5186, 0.3101, 0.915], ["O", 0.4431, 0.5633, 0.8225], ["O", 0.8224, 0.5327, 0.9079], ["O", 0.4522, 0.4704, 0.6569], ["O", 0.9803, 0.9784, 0.9596], ["O", 0.5979, 0.8341, 0.8562], ["Ta", 0.4478, 0.3192, 0.6836], ["O", 0.3235, 0.345, 0.7066], ["O", 0.5173, 0.4408, 0.7696], ["O", 0.9261, 0.7933, 0.8729]]}, "definitions": "The barrier for holes is the channel's valence edge less the insulator's, and that for electrons is the insulator's conduction edge less the channel's. By our own rule, the glass's valence edge passes over one filled level for every 20 anions, which in oxides usually puts it 0.2 to 0.7 eV under the highest, and with nitrogen can put it further. Its conduction edge passes over up to as many empty levels that are spread over fewer than ten atoms.", "run_times": ["r²SCAN and HSE06 on the channel's crystal (4 atoms): 11 s on 16 vCPUs (Intel Xeon).", "melt, quench and vibrations of the glass with PET-MAD, 6 runs (93 atoms): 1,301 to 1,402 s each on 4 vCPUs (AMD EPYC).", "r²SCAN relaxation of the glass in the DFT code, 6 runs (93 atoms): 274 to 782 s each on 16 vCPUs (AMD EPYC, Intel Xeon).", "levels of the glass in the DFT code, once with HSE06 and twice with dielectric-dependent PBE0, 6 runs (93 atoms): 253 to 1,895 s each on 16 vCPUs (AMD EPYC, Intel Xeon).", "melt and quench of the insulator on the channel with PET-MAD, 10 runs (276 atoms): 1,216 to 1,823 s each on 16 vCPUs (AMD EPYC).", "r²SCAN relaxation of the stack in the DFT code, 10 runs (366 atoms): 496 to 936 s each on 16 vCPUs (Intel Xeon)."]}